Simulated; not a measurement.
{"material": "amorphous SiO₂/largely crystalline HfO₂ with an oxide layer of 50% Be and 50% Ra", "family": "dipole layers between amorphous silica and largely crystalline hafnia", "design": {"dopant": "Ra", "codopant": "Be", "share": 50}, "added_cations_1e14_per_cm2": {"Be": 3.63, "Ra": 3.63}, "method": "Learned potentials made this structure. NEP89 quenched the two films, and PET-MAD relaxed them, and then, with every mass set to 25 u, melted the middle of the stack at 5000 K, held it at 3200 K for 4.5 ps, cooled it to 1400 K in 9 ps and then to 100 K, and relaxed it. r²SCAN at 500 eV (PAW, Γ point, dipole correction) then relaxed it for up to 12 steps, towards 0.12 eV/Å. Atoms tagged 0 stayed where the potentials put them, and those tagged 2 moved as one body. The undoped stacks' and crystalline oxides' values were calculated beforehand in the DFT code, with the same PAW files. A threshold shift is the vacuum step of a blank, which is the same stack with a layer of HfO₂, less this stack's.", "check_against_measurements": "This method missed its check: for six elements, differences between mean shifts were 0.32 V off, where 0.25 was allowed and predicting no change gives 0.44. That supports a large change's direction, and not its size. The other quantities are unchecked. No measured shift was compared for Be. No measured shift was compared for Ra.", "limits": "There is no silicon channel, gate metal or fixed charge, and the layer was put at the interface by hand. The potentials have no explicit long-range electrostatics. PET-MAD's energies favour large dipoles more than r²SCAN's do, so it probably exaggerates differences between layers. The slab's free faces can set its gap. The melt's height is fixed by an assumed volume for each oxide, which the added thickness mostly repeats.", "note": "This is one small glass. Its step scatters from glass to glass by 0.6 to 1.2 V, depending on the layer, so only the mean of many is a prediction. A state's shares are as the DFT code divides it among the atoms, and another division would give other shares.", "zero_of_the_shifts": "The blank only adds HfO₂ to HfO₂, which should shift nothing, yet its vacuum step lies 0.26 ± 0.05 V from that of the stack with no layer, for an unknown cause. So the zero of these shifts is unsure by about that much, and those from the blank were mostly more negative than the measured ones.", "threshold_shift_of_all_cells_V": {"mean": -0.628, "standard_error": 0.077, "cells": 128, "mean_from_the_stack_with_no_layer": -0.363}, "r2SCAN": {"vacuum_step_hafnia_less_silica_eV": -0.553, "slab_gap_eV": 4.282, "highest_filled_state_shares": {"O": 0.93, "Si": 0.0, "Hf": 0.04, "Ra": 0.02, "Be": 0.0}, "lowest_empty_state_shares": {"O": 0.53, "Si": 0.02, "Hf": 0.36, "Ra": 0.07, "Be": 0.02}, "threshold_shift_V": -1.374, "largest_force_left_eV_per_angstrom": 0.065, "dopants": {"Be": {"effective_coordination_number": 3.02, "oxygen_bond_angstrom": 1.567, "share_of_its_oxygens_on_Si": 0.4, "share_of_its_oxygens_on_Hf": 0.7}, "Ra": {"effective_coordination_number": 5.87, "oxygen_bond_angstrom": 2.808, "share_of_its_oxygens_on_Si": 0.15, "share_of_its_oxygens_on_Hf": 0.9}}, "Si_O_Si_bridges": 45, "oxygens_on_one_Si": 7, "O_O_bonds": 0}, "structure_from_the_learned_potentials": {"cell_angstrom": [10.5, 10.5, 29.0], "elements": "O O O O Si O O Si Si Si O O Si O O O O Si Si O O O O O Si Si O Si O O O O O Si Si Si O Si Si Si Si O O O O O O Si O O O O O O O O O O Si Si Si O O Si O O Si O O O Si O O O O O Hf O O Hf O O O O Hf O O O O O O O Hf O Hf O Hf O O Hf O O Hf Hf Hf Hf O Hf Hf O O Hf O O Hf O O O O O O Hf Hf O Hf O O O O O Hf Hf Hf O O Hf O Hf O O Hf O O O Ra Ra O Ra O O O Be Be Be O O Ra O O Be", "tags": "1011010000011000100100010110010101111111100011011001010111101110100100012111122221221221111122111222111211122112121221212111211212122222122112221111111111111111", "positions_angstrom": [[1.958, 9.448, 10.194], [8.428, 9.501, 7.505], [1.229, 2.642, 9.718], [2.487, 5.48, 13.455], [6.46, 1.243, 6.028], [8.611, 7.388, 12.546], [7.334, 5.438, 5.746], [0.918, 10.482, 6.543], [5.293, 10.36, 8.273], [8.407, 6.592, 6.204], [3.147, 2.494, 6.112], [10.012, 1.869, 11.423], [5.989, 8.415, 10.931], [2.041, 4.934, 6.082], [6.105, 4.55, 7.995], [6.341, 0.931, 7.621], [5.396, 0.114, 9.846], [0.314, 2.493, 8.355], [7.405, 8.448, 8.2], [2.872, 8.341, 12.496], [0.814, 1.424, 7.265], [8.409, 8.034, 5.373], [5.873, 8.886, 7.812], [5.202, 5.316, 10.116], [0.693, 5.272, 6.949], [5.526, 10.483, 13.164], [5.329, 1.344, 12.037], [3.574, 0.929, 6.157], [9.287, 2.164, 8.748], [5.252, 2.734, 9.801], [3.861, 0.274, 7.632], [3.834, 0.142, 13.349], [2.281, 0.068, 5.645], [0.558, 9.402, 9.325], [2.863, 8.266, 10.874], [1.03, 4.763, 13.554], [5.473, 4.467, 12.466], [0.715, 6.611, 9.7], [9.142, 1.329, 10.153], [9.185, 5.992, 11.945], [3.453, 9.073, 13.806], [7.872, 6.982, 7.696], [10.147, 10.115, 5.594], [5.003, 0.852, 5.359], [6.38, 9.523, 12.096], [10.368, 7.979, 9.594], [0.218, 3.897, 7.614], [5.953, 1.481, 10.539], [6.198, 3.691, 15.01], [9.927, 5.966, 6.178], [1.153, 6.205, 8.177], [4.434, 8.359, 10.422], [7.592, 0.254, 5.368], [5.116, 8.883, 14.041], [3.555, 4.084, 8.122], [7.569, 1.391, 10.555], [0.973, 4.399, 15.187], [7.813, 5.16, 11.458], [1.082, 2.387, 11.355], [6.264, 4.364, 6.364], [6.184, 5.413, 11.417], [9.919, 10.437, 9.806], [8.032, 9.68, 17.764], [4.898, 4.13, 9.036], [10.211, 5.761, 10.664], [6.743, 2.852, 5.914], [3.355, 4.049, 6.497], [1.066, 3.576, 12.468], [0.94, 9.397, 7.747], [4.732, 4.597, 5.808], [8.635, 9.6, 5.896], [7.193, 8.379, 9.84], [4.454, 9.51, 21.826], [9.372, 0.695, 16.039], [0.539, 10.062, 18.178], [7.836, 4.206, 19.803], [7.061, 7.519, 13.856], [7.223, 0.764, 23.586], [1.926, 9.508, 21.62], [0.683, 2.51, 23.208], [7.223, 7.766, 23.597], [5.448, 6.209, 14.555], [7.223, 4.259, 23.592], [4.78, 4.264, 23.634], [4.321, 0.88, 18.429], [4.78, 7.758, 23.637], [4.459, 2.512, 21.821], [3.602, 4.464, 15.973], [8.492, 0.806, 19.948], [0.546, 4.397, 19.772], [3.163, 4.276, 19.845], [0.217, 2.324, 18.183], [5.928, 2.511, 23.215], [9.702, 9.51, 21.829], [4.098, 4.251, 17.986], [7.558, 8.962, 15.13], [7.037, 2.367, 19.509], [4.781, 0.763, 23.637], [7.174, 6.019, 21.637], [5.927, 9.51, 23.218], [10.118, 5.506, 13.23], [5.472, 0.224, 16.878], [9.513, 0.776, 18.1], [0.678, 6.011, 23.211], [1.656, 2.77, 19.519], [1.927, 9.273, 19.451], [3.054, 7.642, 19.98], [3.34, 7.761, 22.106], [5.923, 6.012, 23.218], [2.14, 5.468, 17.616], [7.854, 6.021, 14.907], [8.587, 7.762, 22.119], [2.91, 2.393, 17.848], [7.173, 9.512, 21.633], [7.182, 6.186, 19.337], [4.457, 6.013, 21.818], [10.036, 4.264, 23.639], [7.758, 1.942, 17.644], [1.976, 7.764, 23.584], [3.223, 9.716, 18.001], [9.703, 6.014, 21.825], [1.637, 6.04, 19.537], [7.122, 9.384, 19.568], [2.819, 0.817, 19.98], [3.343, 4.262, 22.103], [5.326, 2.776, 18.555], [5.552, 5.503, 18.223], [1.93, 2.513, 21.62], [8.352, 7.815, 20.06], [1.977, 4.258, 23.577], [4.212, 4.66, 14.01], [3.345, 0.761, 22.103], [8.591, 4.263, 22.118], [10.036, 0.762, 23.637], [9.706, 2.514, 21.825], [0.682, 9.508, 23.21], [5.952, 7.934, 19.106], [8.594, 0.762, 22.115], [1.976, 0.759, 23.574], [0.667, 7.65, 19.031], [7.323, 0.222, 16.087], [1.927, 6.017, 21.624], [10.034, 7.759, 23.641], [7.179, 2.517, 21.631], [9.017, 4.092, 16.669], [4.631, 7.862, 16.868], [2.146, 6.872, 10.453], [9.887, 7.904, 16.641], [6.063, 7.026, 11.862], [2.333, 1.541, 11.866], [6.297, 0.924, 14.296], [6.595, 5.167, 14.945], [5.613, 2.418, 14.399], [3.635, 1.634, 12.665], [5.839, 0.547, 19.707], [8.345, 6.242, 17.804], [1.753, 1.119, 15.634], [4.082, 2.598, 13.904], [2.553, 9.035, 15.093], [2.108, 4.845, 16.198]]}, "structure_after_r2SCAN": {"cell_angstrom": [10.5, 10.5, 29.0], "elements": "O O O O Si O O Si Si Si O O Si O O O O Si Si O O O O O Si Si O Si O O O O O Si Si Si O Si Si Si Si O O O O O O Si O O O O O O O O O O Si Si Si O O Si O O Si O O O Si O O O O O Hf O O Hf O O O O Hf O O O O O O O Hf O Hf O Hf O O Hf O O Hf Hf Hf Hf O Hf Hf O O Hf O O Hf O O O O O O Hf Hf O Hf O O O O O Hf Hf Hf O O Hf O Hf O O Hf O O O Ra Ra O Ra O O O Be Be Be O O Ra O O Be", "tags": "1011010000011000100100010110010101111111100011011001010111101110100100012111122221221221111122111222111211122112121221212111211212122222122112221111111111111111", "positions_angstrom": [[1.93, 9.401, 10.179], [8.428, 9.501, 7.505], [1.235, 2.628, 9.689], [2.352, 5.436, 13.55], [6.46, 1.243, 6.028], [8.497, 7.302, 12.498], [7.334, 5.438, 5.746], [0.918, 10.482, 6.543], [5.293, 10.36, 8.273], [8.407, 6.592, 6.204], [3.147, 2.494, 6.112], [10.002, 1.839, 11.397], [5.946, 8.36, 10.913], [2.041, 4.934, 6.082], [6.105, 4.55, 7.995], [6.341, 0.931, 7.621], [5.368, 0.116, 9.837], [0.314, 2.493, 8.355], [7.405, 8.448, 8.2], [2.824, 8.241, 12.444], [0.814, 1.424, 7.265], [8.409, 8.034, 5.373], [5.873, 8.886, 7.812], [5.131, 5.32, 10.1], [0.693, 5.272, 6.949], [5.44, 10.391, 13.134], [5.313, 1.297, 12.044], [3.574, 0.929, 6.157], [9.287, 2.164, 8.748], [5.267, 2.738, 9.806], [3.861, 0.274, 7.632], [3.751, 0.037, 13.267], [2.281, 0.068, 5.645], [0.535, 9.375, 9.321], [2.834, 8.206, 10.837], [0.916, 4.666, 13.53], [5.35, 4.438, 12.461], [0.661, 6.58, 9.694], [9.121, 1.306, 10.136], [9.086, 5.922, 11.895], [3.388, 8.977, 13.756], [7.872, 6.982, 7.696], [10.147, 10.115, 5.594], [5.003, 0.852, 5.359], [6.323, 9.473, 12.059], [10.329, 7.957, 9.563], [0.218, 3.897, 7.614], [5.931, 1.466, 10.556], [6.064, 3.57, 15.018], [9.927, 5.966, 6.178], [1.153, 6.205, 8.177], [4.401, 8.32, 10.365], [7.592, 0.254, 5.368], [5.033, 8.78, 13.976], [3.555, 4.084, 8.122], [7.551, 1.354, 10.533], [0.765, 4.156, 15.104], [7.712, 5.082, 11.408], [1.073, 2.352, 11.313], [6.264, 4.364, 6.364], [6.091, 5.357, 11.418], [9.894, 10.415, 9.78], [7.65, 9.355, 17.781], [4.898, 4.13, 9.036], [10.112, 5.725, 10.595], [6.743, 2.852, 5.914], [3.355, 4.049, 6.497], [1.082, 3.582, 12.35], [0.94, 9.397, 7.747], [4.732, 4.597, 5.808], [8.635, 9.6, 5.896], [7.168, 8.351, 9.833], [3.979, 9.142, 21.822], [9.012, 0.45, 16.097], [0.13, 9.698, 18.176], [7.42, 3.84, 19.847], [6.934, 7.369, 13.844], [6.748, 0.396, 23.582], [1.45, 9.14, 21.616], [0.208, 2.142, 23.204], [6.747, 7.398, 23.593], [5.319, 6.086, 14.6], [6.747, 3.891, 23.588], [4.304, 3.896, 23.63], [3.928, 0.525, 18.395], [4.304, 7.39, 23.633], [3.983, 2.144, 21.817], [3.384, 4.305, 15.965], [8.063, 0.456, 19.966], [0.156, 4.047, 19.733], [2.751, 3.92, 19.846], [-0.171, 1.954, 18.197], [5.453, 2.143, 23.21], [9.226, 9.142, 21.825], [3.71, 3.909, 17.993], [7.407, 8.758, 15.116], [6.619, 2.024, 19.499], [4.306, 0.395, 23.633], [6.699, 5.651, 21.632], [5.451, 9.142, 23.214], [10.016, 5.388, 13.143], [5.098, -0.104, 16.865], [9.109, 0.417, 18.155], [0.202, 5.643, 23.206], [1.264, 2.413, 19.504], [1.522, 8.92, 19.437], [2.636, 7.287, 19.975], [2.864, 7.393, 22.101], [5.447, 5.644, 23.214], [1.793, 5.138, 17.588], [7.755, 5.847, 14.82], [8.112, 7.394, 22.115], [2.52, 2.059, 17.817], [6.697, 9.144, 21.628], [6.778, 5.816, 19.316], [3.982, 5.645, 21.814], [9.56, 3.896, 23.635], [7.361, 1.601, 17.657], [1.501, 7.396, 23.58], [2.796, 9.379, 17.976], [9.228, 5.646, 21.82], [1.246, 5.681, 19.516], [6.691, 9.018, 19.55], [2.397, 0.463, 19.969], [2.868, 3.894, 22.098], [4.923, 2.421, 18.545], [5.108, 5.163, 18.307], [1.454, 2.145, 21.616], [7.911, 7.453, 20.051], [1.501, 3.89, 23.573], [4.076, 4.541, 14.038], [2.869, 0.393, 22.099], [8.115, 3.895, 22.113], [9.561, 0.394, 23.633], [9.23, 2.146, 21.821], [0.206, 9.14, 23.206], [5.557, 7.591, 19.023], [8.118, 0.394, 22.11], [1.501, 0.391, 23.57], [0.272, 7.283, 19.019], [6.98, -0.049, 16.129], [1.451, 5.649, 21.62], [9.558, 7.391, 23.637], [6.703, 2.149, 21.627], [8.755, 3.681, 16.592], [4.163, 7.451, 16.844], [2.094, 6.818, 10.438], [9.427, 7.531, 16.706], [5.975, 6.971, 11.838], [2.296, 1.47, 11.794], [6.145, 0.805, 14.327], [6.47, 5.043, 14.938], [5.475, 2.305, 14.397], [3.527, 1.541, 12.684], [5.409, 0.185, 19.696], [7.902, 5.786, 17.777], [1.275, 0.625, 15.82], [3.983, 2.505, 13.869], [2.449, 8.863, 15.004], [1.861, 4.58, 16.145]]}, "run_times": ["melt and quench of 2 cells with the learned potential PET-MAD, 64 runs (160 atoms): 2,158 to 6,108 s each on 4 vCPUs (AMD EPYC, Intel Xeon).", "r²SCAN relaxation, 128 runs (160 atoms): 242 to 1,417 s each on 16 vCPUs (AMD EPYC, Intel Xeon).", "HSE06 single point, 4 runs (160 atoms): 644 to 973 s each on 16 vCPUs (AMD EPYC, Intel Xeon)."]}